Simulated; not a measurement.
{"formula": "Ta6O13(TeO3)2", "space_group": "P6_3/m", "property": "point defect", "of": {"defect": "interstitial Ta"}, "method": {"name": "HSE06 supercell at one k-point, with the atoms held where r²SCAN+rVV10 left them after a search in PBEsol, and corrected for its size", "program": "VASP 6.6.1, with our DFT code for the band gap and the permittivities, and pydefect 0.10.1 for the correction"}, "notes": ["Charges from +5 to −1 were calculated, in a supercell of 162 atoms whose images lie 10.8 Å apart. There, at one mean-value k-point, away from Γ, VASP relaxed 20 defect structures with PBEsol, and then, with r²SCAN+rVV10, the best at each charge that the defect held. A relaxation stops, often at its first step in the second functional, once it is predicted to gain under 4 meV more in the first or 8 meV in the second, and that gain is counted. One that runs out of steps may have up to 50 meV left. The size correction (after Kumagai and Oba) uses a static permittivity of 25 to 31 by axis.", "Each charge's spin was chosen at a k-point that splits degenerate levels, and in PBEsol unless another came close there, so a higher one may be the true one. Only its likeliest places were calculated, so a lower one may have been missed. Only the nearest neighbours are listed, so longer bonds may be left out.", "In such a compound of Ta, HSE06's gap may be too wide as well as too narrow, and the levels' depths err with it.", "The remaining notes are on the crystal's structure and ground state.", "In a wide-gap oxide of Ti, V, Nb, Ta, Mo or W, the gap in r²SCAN+rVV10 is typically 0 to 15% below the measured edge of absorption, by our tests."], "caution": "Some of these results are doubtful; see the notes after them.", "values": {"host_band_gap_eV": 4.33, "stable_charges": [5, 0, -1], "further_charges_may_be_stable": true, "transition_levels": [{"charges": "+5/0", "above_valence_band_eV": 3.03, "below_conduction_band_eV": 1.3}, {"charges": "0/-1", "above_valence_band_eV": 3.24, "below_conduction_band_eV": 1.09}]}, "structure": {"cell": {"a": 6.228, "c": 20.575}, "sites": [["Ta", "12i", 0.0015, 0.3615, 0.1588], ["Te", "4f", "1/3", "2/3", 0.5123], ["O", "4f", "1/3", "2/3", 0.1384], ["O", "4f", "1/3", "2/3", 0.6672], ["O", "6h", 0.036, 0.415, 0.25], ["O", "12i", 0.0007, 0.7536, 0.1567], ["O", "12i", 0.057, 0.6324, 0.561]], "relaxed_in": "r²SCAN+rVV10", "starting_structure": "a guess, made by putting other elements into another crystal's structure, and relaxing or resizing it with learned potentials"}, "ground_state": {"method": "r²SCAN+rVV10", "program": "our DFT code", "energy_above_hull_meV_per_atom": 0, "magnetic_order": "none"}, "notes_on_the_results": {"notes": ["VASP then ran HSE06 on seven of the defect's structures and on the perfect cell, with the atoms held. Those are the states that were stable in r²SCAN or might become so, with any other spin that lay lowest in PBEsol but that neither of the two could hold, and the hybrid hasn't tested any other charge. The valence-band top is the perfect cell's highest level, moved by r²SCAN's step from its k-point to the true top, and the gap of 4.3 eV is HSE06's by our DFT code. These values leave out spin–orbit coupling, which narrows the ground state's gap by 0.05 eV.", "As the Fermi level rises through the gap, the defect's charge goes from +5 to 0, then −1. (+5/0) lies 3.03 eV above the valence-band top and 1.30 eV below the conduction-band bottom. It takes more than one electron at once (negative U), and there the charge +4 lies 0.18 eV higher, +3 lies 0.07 eV higher, +2 lies 0.14 eV higher and +1 lies 0.26 eV higher. (0/−1) lies 3.24 eV above the valence-band top and 1.09 eV below the conduction-band bottom.", "Counting from the valence-band top, the study from r²SCAN+rVV10's energies, in the same gap, has (+5/+4) at 2.85 eV; (+4/+2) at 2.90 eV; (+2/−1) at 3.14 eV.", "At a charge of +5, it has 6 O at 1.90 to 2.17 Å. At a charge of 0, with one unpaired electron and 63% of the atoms' spin on one Te, it has 4 O at 1.87 to 1.95 Å, and 2 Te atoms have moved 1.0 to 1.1 Å away from it. At a charge of −1, it has 4 O at 1.86 to 1.95 Å, and one O atom has moved 1.2 Å towards it.", "At a charge of +3, HSE06 leaves a force of 0.8 eV/Å, net of any in the perfect cell, on an atom of a localised state that misses being stable by 0.07 eV, so that state might gain up to some tenths of an eV by relaxing.", "Where Ta has a partly filled d or f shell, its levels are less sure, since its structures and spins come from semilocal functionals, and a hybrid too can misplace such a shell. At a charge of +5 the correction for the cell's size is 1.0 eV. It takes the charge as a point, and hasn't been tested here at so high a charge, so what rests on that state is less sure than usual."], "on_the_method": {"known_error": "This sort of defect wasn't checked systematically, but donors' levels deeper than 0.1 eV were 0.3 eV from measured ones on average, and anion vacancies' 0.5 eV."}}, "run_times": {"this_property": ["Our DFT code, r²SCAN single point, 2 runs (54 atoms): 13 s (32 k-points) and 17 s (72 k-points) on 16 vCPUs.", "Our DFT code, r²SCAN single point with band energies, 4 runs (54 atoms): from 15 s (50 k-points, bands at 4 k-points) to 25 s (32 k-points, bands at 25 k-points) on 16 vCPUs (AMD EPYC), summing to 86 s.", "Our DFT code, HSE06 single point with band energies (54 atoms, 9 k-points, bands at 3 k-points): 2.7 min on 32 vCPUs (AMD EPYC).", "Our DFT code, r²SCAN DFPT Γ-point phonons, permittivity and Born charges with their ground state (54 atoms, 32 k-points, further k-points of its own for the field's response): 5.2 min on 16 vCPUs (AMD EPYC).", "pydefect, finite-size charge corrections, 31 runs: 2 to 4 s each on 4 vCPUs, summing to 91 s.", "Its runs, timed or not, include those on the perfect crystal, and the semilocal search for the defect's structures."]}}